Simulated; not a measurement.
{"formula": "MoO(PO4)", "space_group": "Pnma", "property": "relaxed structure and formation energy", "method": {"name": "r²SCAN+U (U = 2.7 eV on Mo)", "program": "dft", "known_error": "On oxides and halides with a U in our tests, it missed measured formation enthalpies by 0.03 eV per atom and volumes by 1% on average. Its competing phases and elements may have used any of our builds. Put on one zero, their energies agreed within 0.13 meV per atom in nine of ten, but about one magnetic run in fifty ended in another state."}, "notes": ["A learned potential took the relaxation's first steps, and DFT finished it. No distortion of lower symmetry was looked for, except any that an order of spins or orbitals brings, so the crystal may be unstable against one.", "The hull is built from a list of measured and predicted phases of these elements, in the same method. Most of those were relaxed by a learned potential and then loosely by DFT, which in a few left the potential's cell as it was.", "The energies of the metals with a U, and of O₂, F₂ and Cl₂, each have a shift that is fitted to measured formation enthalpies.", "A label such as O1 counts that element's sites, in the structure's order.", "The formation energy is relative to Mo's fitted energy, black P (measured enthalpies usually start from red P or else from white P, which lies higher) and O₂'s fitted energy.", "The gap in r²SCAN+U may be too narrow, but a U on Mo or W can also open a gap in a crystal that is really a metal.", "r²SCAN+U can choose the wrong magnetic order, or give one to a crystal that really has none.", "A U can give moments to a compound with one d electron that really has none, as it does the metal SrVO₃, and VO₂, whose ions really pair."], "caution": "Some of these results are doubtful; see the notes after them.", "values": {"formation_energy_eV_per_atom": -2.243, "energy_above_hull_meV_per_atom": 8, "band_gap_eV": 1.79, "gap_is_direct": false, "least_direct_gap_eV": 1.88, "density_g_per_cm3": 3.83, "volume_Å3_per_atom": 12.81, "magnetic_order": "antiferromagnetic", "kind_of_order_is_decided_in_this_method": true, "net_moment_μB_per_formula_unit": 0.0, "dimensions_of_bonding": 3, "is_polar": false, "nearest_neighbours_Å": {"P–O": 1.53, "Mo–O": 1.69}, "neighbours": {"Mo": "6 O (1 at 1.69, 4 at 1.99 to 2.00 and 1 at 2.30 Å) [MoO₆ octahedron, uneven bonds, angles 80 to 105°]", "P": "4 O (3 at 1.53 and 1 at 1.54 Å)", "O1": "1 P at 1.54 Å and 1 Mo at 1.99 Å (P–O–Mo 151°)", "O2": "1 P at 1.53 Å and 1 Mo at 2.00 Å (P–O–Mo 138°)", "O3": "2 Mo at 1.69 and 2.30 Å (147° apart)", "O4": "1 P at 1.53 Å and 1 Mo at 1.99 Å (P–O–Mo 138°)"}, "shortest_distances_of_other_pairs_Å": {"Mo–Mo": 3.83}, "lowest_mixture_of_other_formulas": [{"formula": "Mo2O(PO4)(P2O7)", "space_group": "P2_1/c", "share_of_atoms": 0.809, "formation_energy_eV_per_atom": -2.306, "structure_is_from": "the Materials Project"}, {"formula": "MoO3", "space_group": "P2_1/c", "share_of_atoms": 0.191, "formation_energy_eV_per_atom": -1.901, "structure_is_from": "the Materials Project"}], "energy_above_that_mixture_meV_per_atom": -14}, "measured": ["Measured on MoOPO4 (P4/n): density 4.06 g/cm³ (single crystal, directly measured density).", "Measured on MoOPO4 (P4/n): density 4.19 g/cm³ (single crystal, X-ray density, X-ray diffraction).", "Measured on MoPO5 (Cc): volume 12.23 Å³/atom (300 K, diffraction)."], "structure": {"cell": {"a": 7.632, "b": 6.366, "c": 7.38}, "sites": [["Mo", "4c", 0.1717, 0.25, 0.227], ["P", "4c", 0.3765, 0.25, 0.6204], ["O", "4c", 0.0474, 0.25, 0.9901], ["O", "4c", 0.2182, 0.25, 0.4933], ["O", "4c", 0.3871, 0.25, 0.1719], ["O", "8d", 0.1289, 0.5581, 0.2456]], "relaxed_in": "r²SCAN+U (U = 2.7 eV on Mo)", "before_relaxation": {"source": "a calculated one from the Alexandria database", "space_group": "Pnma", "cell": {"a": 7.641, "b": 6.468, "c": 7.602}, "sites": [["Mo", "4c", 0.1652, 0.25, 0.2273], ["P", "4c", 0.3731, 0.25, 0.6156], ["O", "4c", 0.0461, 0.25, 0.9915], ["O", "4c", 0.2149, 0.25, 0.4897], ["O", "4c", 0.3892, 0.25, 0.1777], ["O", "8d", 0.132, 0.5603, 0.2387]]}}, "notes_on_the_results": {"notes": ["Through its 6 O, Mo shares corners with 2 Mo (Mo–O–Mo 147°) and 4 P. Through its 4 O, P shares corners with 4 Mo.", "The crystal lies 8 meV per atom above another structure of this formula, one from the Materials Project in space group P4/n. That structure has a formation energy of −2.251 eV per atom and 11.8 Å³ per atom, and is listed with 14 atoms in its primitive cell. On its own mesh of k-points, that structure's gap is 2.1 eV in r²SCAN+U (a full calculation may find another magnetic order, and a gap that differs by about 1 eV). The Materials Project or the COD lists a sample in that space group.", "The MoO₃ in the mixture lies 29 meV per atom below a measured form, which is in space group Pnma (COD 9014987).", "Occupations of the d shells' natural orbitals, out of 1 for each spin, with U = 2.7 eV on Mo: Mo, majority 0.97, 0.40, 0.36, 0.35, 0.32 and minority 0.37, 0.33, 0.31, 0.29, 0.18.", "The electrons with a U may settle in several states, and this is the lowest that a search found in this cell.", "The band gap is indirect, from a point near k = (0, 0, 0.33) to the zone-boundary point k = (0, 0.5, 0.5). The least direct gap lies at the zone-boundary point k = (0, 0.5, 0.5). Here k is in the reciprocal axes of the conventional cell."]}, "run_times": {"relaxation_and_ground_state": ["The learned potential PET-MAD, first guess at the structure, which DFT may not use (28 atoms): 15 s on 4 vCPUs (Intel Xeon).", "r²SCAN+U single point, 10 runs (28 atoms): from 12 s (36 k-points, light settings) to 32 s (36 k-points, spin-polarised, light settings) on 4 vCPUs (AMD EPYC), summing to 4.1 min.", "r²SCAN+U single point, 14 runs (spin-polarised): from 10 s (28 atoms, 36 k-points, light settings) to 26 s (28 atoms, 120 k-points) on 16 vCPUs (AMD EPYC), summing to 3.6 min.", "r²SCAN+U search for the lowest filling of the orbitals, 2 runs (28 atoms, 8 k-points, spin-polarised, light settings): 24 s to 1.9 min each on 4 vCPUs (AMD EPYC).", "r²SCAN+U relaxation (28 atoms, 36 k-points, spin-polarised, 7 steps): 21 s on 16 vCPUs (AMD EPYC).", "r²SCAN+U single point with band energies, 3 runs (28 atoms, 120 k-points, spin-polarised): from 32 s (bands at 7 k-points) to 49 s (bands at 57 k-points) on 16 vCPUs (AMD EPYC), summing to 1.9 min.", "Together these used 2.0 vCPU-hours."]}}